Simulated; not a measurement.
{"formula": "LaNiRhSbP", "space_group": "P4/nmm", "property": "surface energy and work function", "of": {"face": "(0 0 1)", "terminations": ["La, with Rh at 1.36 Å beneath it as cut", "Sb, with 2 Ni at 1.30 Å beneath it as cut"]}, "method": {"name": "r²SCAN on a slab", "program": "dft", "known_error": "In our r²SCAN tests, work functions were 0.2 eV too low on average and up to 0.7 (37 faces of 16 crystals), and five elements' mean surface energies within 21% of measurement; compounds' are untested."}, "notes": ["The slab has no spin, so any moment that Ni would take up at the face is left out.", "The surface stress is rough: in our test on one face of a metal, it went from 0.8 to 1.9 N/m with the mesh and the thickness.", "The cut breaks 21.0 La–Ni (3.43 Å), 21.0 La–Sb (3.36 Å) and 5.3 Rh–Sb (2.70 Å) bonds per nm², for the two new faces together.", "The slab's two sides differ, so its energy and stress are their means, and any pair of numbers is in the order of the terminations.", "The slab is bare and stoichiometric. A learned potential (PET-OMat) chose its cut and starting positions, from which r²SCAN relaxed it, with its middle held. A reconstruction may have been missed, and no other thickness was tried.", "The values leave out spin–orbit coupling."], "values": {"mean_surface_energy_J_per_m2": 1.49, "work_function_eV": [2.51, 4.53], "mean_tensile_surface_stress_averaged_over_directions_N_per_m": -0.3, "outer_atoms_move_out_from_slab_middle_A": [{"La": -0.19}, {"Sb": -0.23}]}, "structure": {"origin_choice": 2, "cell": {"a": 4.363, "c": 9.882}, "sites": [["La", "2c", 0.25, 0.25, 0.2675], ["Ni", "2a", 0.75, 0.25, 0], ["Rh", "2c", 0.25, 0.25, 0.5947], ["Sb", "2c", 0.25, 0.25, 0.8681], ["P", "2b", 0.75, 0.25, 0.5]], "relaxed_in": "r²SCAN", "starting_structure": "a calculated one from the Open Quantum Materials Database", "slab": {"atoms": 40, "thickness_A": 19.8, "surface_cell": {"a": 4.36, "b": 8.73, "gamma": 90.0}}}, "ground_state": {"method": "r²SCAN", "program": "dft", "energy_above_hull_meV_per_atom": 23, "magnetic_order": "none"}, "notes_on_the_results": {"notes": ["Relaxing doubles the face's cell.", "Another cut of this face gives 1.49 J/m², as the mean of its two sides.", "Another cut of this face gives 1.42 J/m², as the mean of its two sides."]}, "run_times": {"this_property": ["The learned potential PET-OMat, first guess at the structure, which DFT may not use (10 atoms): 9 s on 4 vCPUs (AMD EPYC).", "The learned potential PET-OMat, screening and relaxations of candidate slabs, 4 runs (at most 112 atoms): from 41 s (1 face) to 5.8 min (13 faces) on 16 vCPUs, summing to 8.0 min.", "r²SCAN relaxation in a fixed cell, 5 runs (cell with vacuum): from 3.9 min (30 atoms, 36 k-points, 4 steps) to 22 min (40 atoms, 45 k-points, 6 steps) on 16 vCPUs, summing to 60 min.", "r²SCAN single point, 9 runs: from 33 s (10 atoms, 1,170 k-points) to 5.9 min (40 atoms, 91 k-points, cell with vacuum) on 16 vCPUs, summing to 17 min.", "Together these used 23 vCPU-hours.", "These runs were for 5 cuts of its faces together."]}}